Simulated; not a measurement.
{"formula": "K3H2Br3", "space_group": "C2/m", "property": "band gap", "method": {"name": "HSE06, without phonons or spin–orbit coupling, but for the values that name the coupling", "program": "dft"}, "notes": ["The change that spin–orbit coupling makes to the gap is from HSE06 made self-consistent with it.", "Coordinates of k are in the reciprocal axes of the conventional cell."], "values": {"band_gap_eV": 5.97, "gap_type": "indirect, but nearly direct", "valence_top_at": "zone-boundary point k = (0, 0, 0.5)", "conduction_bottom_at": "Γ", "least_direct_gap_eV": 6.0, "least_direct_gap_at": "Γ", "band_gap_with_spin_orbit_eV": 5.82, "least_direct_gap_with_spin_orbit_eV": 5.84}, "structure": {"cell": {"a": 6.512, "b": 6.486, "c": 11.949, "beta": 101.75}, "sites": [["K", "2a", 0, 0, 0], ["K", "4i", 0.3943, 0, 0.7222], ["H", "4i", 0.4461, 0, 0.4815], ["Br", "2b", 0, 0.5, 0], ["Br", "4i", 0.1034, 0, 0.2806]], "relaxed_in": "r²SCAN+rVV10", "starting_structure": "a calculated one from the Alexandria database"}, "ground_state": {"method": "r²SCAN+rVV10", "program": "dft", "energy_above_hull_meV_per_atom": 40, "band_gap_eV": 5.34, "magnetic_order": "none"}, "notes_on_the_results": {"notes": ["At their nearest, the two edges' k-points lie 0.27 Å⁻¹ apart.", "The remaining notes are on the crystal's structure and ground state.", "The crystal's relaxation began in space group P-1 with 8 atoms in the primitive cell, and ended within 0.03 Å of the higher symmetry of space group C2/m."], "on_the_method": {"known_error": "In our tests on ten ionic halides to which it gave 4 to 6 eV, HSE06 was 1.1 to 2.6 eV narrower than the measured band gap."}}, "run_times": {"this_property": ["HSE06 single point with band energies, 2 runs (8 atoms): 9 s (24 k-points, bands at 5 k-points) and 11 s (18 k-points, bands at 7 k-points) on 16 vCPUs (Intel Xeon).", "r²SCAN+SOC single point with band energies (8 atoms, 32 k-points, with a search for the band edges over many further k-points): 7 s on 16 vCPUs (Intel Xeon).", "HSE06+SOC single point with band energies (8 atoms, 18 k-points, bands at 1 k-point): 34 s on 16 vCPUs (Intel Xeon).", "r²SCAN single point (8 atoms, 50 k-points): 11 s on 4 vCPUs (Intel Xeon).", "r²SCAN single point (8 atoms, 168 k-points): 7 s on 16 vCPUs (Intel Xeon).", "r²SCAN single point with band energies (8 atoms, 50 k-points, bands at 179 k-points): 11 s on 16 vCPUs (Intel Xeon).", "r²SCAN single point with band energies (8 atoms, 50 k-points, bands at 29 k-points): 21 s on 4 vCPUs (Intel Xeon).", "Together these used 23 vCPU-minutes."]}}